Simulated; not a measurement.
{"formula": "Ga2GeTe", "space_group": "I-42d", "property": "quasiparticle band gap", "method": {"name": "G₀W₀ from r²SCAN, without phonons or spin–orbit coupling, but for the values that name the coupling", "program": "dft", "known_error": "In our tests on 16 semiconductors with heavy atoms, none an oxide, G₀W₀ from r²SCAN missed the measured band gap by 0.2 eV on average without spin–orbit coupling, and by 0.13 with it."}, "notes": ["For the gap with spin–orbit coupling, each band edge is moved as the coupling moves it in r²SCAN.", "The DFT code gives the quasiparticle levels, and our own scripts extrapolate them in plane waves and k-points and interpolate them onto a denser mesh of k-points."], "structure": {"cell": {"a": 5.934, "c": 11.879}, "sites": [["Ga", "8d", 0.2056, 0.25, 0.125], ["Ge", "4a", 0, 0, 0], ["Te", "4b", 0, 0, 0.5]], "relaxed_in": "r²SCAN+rVV10", "starting_structure": "a calculated one from the Alexandria database"}, "values": {"band_gap_eV": 1.18, "gap_type": "direct", "valence_top_at": "Γ", "conduction_bottom_at": "Γ", "least_direct_gap_eV": 1.18, "numerical_error_eV": 0.07, "quasiparticle_weight_at_valence_top": 0.76, "quasiparticle_weight_at_conduction_bottom": 0.77, "gap_between_the_same_states_in_r²SCAN_eV": 0.79, "gap_between_the_same_states_with_bare_exchange_eV": 5.6, "band_gap_with_spin_orbit_eV": 1.01, "least_direct_gap_with_spin_orbit_eV": 1.01}, "ground_state": {"method": "r²SCAN+rVV10", "program": "dft", "energy_above_hull_meV_per_atom": 0, "band_gap_eV": 0.78, "band_gap_with_spin_orbit_eV": 0.61, "magnetic_order": "none"}, "notes_on_the_results": {"notes": ["G₀W₀ starts from r²SCAN without rVV10, whose gap on this structure is 0.79 eV.", "On 75 k-points, with the screening and the empty bands cut off at 100 eV, G₀W₀'s gap is an unconverged 1.27 eV. Extrapolating the mesh, from 32 and 75 points, changes that by +0.04 eV. Extrapolating the basis, by runs with harder PAW files and cutoffs of up to 260 eV on a coarser mesh, and by a remainder that is fitted to higher cutoffs in small cells, changes it by −0.13 eV. The numerical error is about ±0.07 eV, mostly from the basis."]}, "run_times": {"this_property": ["G₀W₀@r²SCAN quasiparticle energies with their ground state, 4 runs (8 atoms): from 7 s (4 k-points, 531 bands, 100 eV screening cutoff) to 38 s (4 k-points, 1,079 bands, 165 eV screening cutoff) on 4 vCPUs (AMD EPYC), summing to 1.7 min.", "G₀W₀@r²SCAN quasiparticle energies with their ground state, 2 runs (8 atoms): 42 s (75 k-points, 531 bands, 100 eV screening cutoff) and 50 s (4 k-points, 2,063 bands, 260 eV screening cutoff) on 16 vCPUs (AMD EPYC).", "r²SCAN+rVV10 single point with band energies (8 atoms, 147 k-points, bands at 11 k-points): 16 s on 4 vCPUs (Intel Xeon Platinum 8488C).", "r²SCAN single point, 2 runs (8 atoms): 12 s (75 k-points) and 16 s (200 k-points) on 4 vCPUs (Intel Xeon).", "r²SCAN single point with band energies, 2 runs (8 atoms, 147 k-points): 22 s (bands at 70 k-points) and 23 s (bands at 3 k-points) on 4 vCPUs (Intel Xeon).", "r²SCAN+SOC single point with band energies (8 atoms, 75 k-points, with a search for the band edges over many further k-points): 30 s on 4 vCPUs (AMD EPYC).", "Together these used 39 vCPU-minutes."]}}